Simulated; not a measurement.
{"property": "core-level binding energies and their shifts (XPS)", "surface": "bare monoclinic HfO₂(-111)", "species": "Hacac (acetylacetone (enol)), adsorbed whole. 2 of its O are each bonded to 1 Hf of the surface; 1 of its C is bonded to 1 O of the surface; 1 of its C is bonded to 1 Hf of the surface. Within the adsorbate 1 O–H bond opened and 1 O–H bond formed.", "structure_from": "r²SCAN+rVV10 in our DFT code relaxed it, after a search with a learned potential. It's the lowest structure found in which the adsorbate stays whole, but the search also met a lower product of a reaction. In that functional it lies at -2.18 eV from the clean slab and the free adsorbate.", "series": ["Core levels after adsorption of the β-diketones on bare monoclinic HfO₂(-111), changing the end groups", "Core levels after adsorption of Hacac on bare oxides, changing the oxide", "Core levels after adsorption of Hacac on bare HfO₂, changing its form and face", "Core levels after adsorption of Hacac on monoclinic HfO₂(-111), changing how the surface is ended"], "slab": "The slab was cut from the bulk crystal, with 3 trilayers, of which the lowest is held. Its back is bare and relaxed. Here its cell has 74 O, 36 Hf, 5 C and 8 H in all, on 1.31 nm², which makes 0.76 of the added species per nm².", "definition": "A binding energy is the energy that takes one electron out of that atom's core shell, with the other electrons relaxed and the nuclei held, as in the main line of an X-ray photoelectron spectrum (XPS). It counts from the clean face's vacuum level, with the substrate's own lines held where they are on the clean face, as spectra are aligned in practice. A measured spectrum counts from the sample's Fermi level, and so lies several eV lower, so it's the distances between the lines here, the substrate's included, that compare with one. A shift is this line less the other, so that a positive one is a higher binding energy. Its initial-state part is the change in the depth of the shell's Kohn–Sham level without a hole, and its final-state part is the rest, which is negative where the hole is better screened. Satellites, multiplets and vibrations are left out.", "method": "Plane-wave PAW DFT in VASP 6.6.1, in r²SCAN, HSE06 and PBEsol, all on that one structure, with a cutoff of 450 eV, real-space projectors, Gaussian smearing of 0.05 eV, the Γ point, and the Coulomb kernel cut off across the vacuum. The PAW files are O, Hf_sv_GW, C and H. Each energy is the difference of two self-consistent total energies, with and without the hole (ΔSCF). The hole is spherical and has no spin, and the rest of the core is frozen. The runs have no spin. The electron leaves the slab. Our own classical correction turns the thin slab, with a hole in every cell, into a thick solid with one hole. It treats the hole as a charge in a layered dielectric (after Komsa and Pasquarello, Phys. Rev. Lett. 110, 095505, 2013), whose permittivity is the slab's own answer to a field in r²SCAN. With a hole the bands' fillings are held, with few or no empty bands, so VASP's warnings of too few bands and of their order are expected. The energy is minimised until a step gains under 3 meV, or for at most 16 steps (twice, if those still gain over 30), in PBEsol from the ground state's orbitals, and then in each other functional from the last one's. That aims at the state which grows out of the ground state, though where the hole pulls an empty level down, electrons can drift into it. Charges are Bader's, from critic2, and count the hole's own. They're only a rough guide to a shift, since a hole makes its atom's basin swell, and the border between two atoms of one element moves easily. So a species' gain of Bader electrons overstates what the hole draws from the slab, most of all where its atom is bonded to the surface. A bond here is a distance within about 0.4 Å of the sum of two covalent radii.", "scale": "The calculation gives only differences, so each functional is made to match one measured line of each element, which no shift depends on: O 1s at 539.9 eV in H2O gas (as given by Ozaki et al., 2016); C 1s at 290.84 eV in CH4 gas (as given by Wang and Chong, 2025); Hf 4f7/2 at 14.2 eV from the Fermi level in hafnium (as given by the X-Ray Data Booklet), with HSE06 made to match r²SCAN on HfCl4 gas instead. ", "known_errors": "Our lab check was on OH, water and small molecules on oxides, half of them on TiO₂. r²SCAN missed 14 measured shifts between two lines of one element in one sample by 0.30 eV on average, or 11% of their mean size (HSE06 by 0.31 eV and PBEsol by 0.29 eV), and by 1.1 at most, and had the right sign in 14 of the 14 of 0.2 eV or more. It missed 4 distances between lines of unlike elements by 0.34 eV on average, or 0.16% (HSE06 by 0.26 eV and PBEsol by 0.53 eV), and by 0.5 at most. That met our own marks. It had no case like this one, with such a species on this sort of substrate, so these values' errors may be larger. A transition metal's own line in a compound is less sure: r²SCAN missed 6 measured shifts of Ti, Cr, Fe and Co between gases by 0.45 eV on average, or 18% (HSE06 by 0.30 eV). The scale of Hf is set in a metallic crystal, and carries over to other materials less well. On such scales r²SCAN's binding energies of gases were off from measurements by -0.1 to +0.1 eV for Sn, -1.2 to -0.3 eV for Ti, -1.1 to -0.3 eV for Cr, +0.3 to +0.4 eV for Fe and +0.2 to +0.9 eV for Co (at most 0.3%), and no other element was tested. A distance between such a line and another element's has that error too, and shifts between like compounds should be surer. On the molecules by which we chose the PAW files, r²SCAN's shifts differed on average from those of all-electron PySCF, whose whole core relaxes, by 0.03 eV for O (2%; 8 molecules; 0.05 eV in the final-state part alone), 0.05 eV for C (1%; 10 molecules; 0.03 eV in the final-state part alone) and 0.04 eV for Hf (2%; 3 molecules; 0.25 eV in the final-state part alone). In tests on a few insulators and semiconductors, a line moved by 0.03 eV on average and 0.16 at most with the holes twice as far apart, at the same coverage (21 holes, in PBEsol); by 0.03 eV on average and 0.10 at most with a thicker slab (9 holes, in PBEsol); by 0.01 eV on average and 0.08 at most with a finer k-mesh (15 holes, in PBEsol); by 0.03 eV on average and 0.13 at most with a cutoff of 600 eV and exact projectors (9 holes, in r²SCAN). Between our thin slabs of one compound, the distance of the substrate's own lines from each other varies by up to about 0.4 eV (0.7 in SrTiO₃). No shift of a surface species from a free molecule was checked against measurements, and such a one also has the error of the face's vacuum level. The lines are for this coverage, and include the field of the species in the other cells. In three PBEsol tests outside metals, a quarter of the coverage moved a line by 0.14 to 0.37 eV, or 14 to 27% of the species' change to the vacuum level. A line also depends on its structure: bonds 0.02 Å shorter moved one molecule's Hf 4f by 0.22 eV.", "substrate": {"about": "Its own lines are of a hole on one atom near the clean slab's middle, which is only 4 Å under its outermost atoms, moved by their initial-state shifts to the mean of that element's atoms there.", "binding_energy_eV": {"Hf 4f7/2": {"r²SCAN": 21.57, "HSE06": 21.54, "PBEsol": 21.24}, "O 1s": {"r²SCAN": 535.48, "HSE06": 535.48, "PBEsol": 535.65}}, "standard_deviation_of_those_atoms'_levels_in_r²SCAN_eV": {"Hf": 0.1, "O": 0.33}, "electronic_permittivity_in_the_slab's_middle_in_r²SCAN": 4.5, "change_of_the_vacuum_level_from_the_clean_face's_in_r²SCAN_eV": -0.48}, "lines": [{"line": "O 1s", "atom": "O1", "which_is": "O in Hacac, bonded to C, and to Hf of the surface", "atoms_like_it_with_itself": 1, "bond_lengths_ang": {"C": [1.31], "surface Hf": [2.23]}, "hydrogen_bonds": ["accepted from O, 1.61 Å from the H"], "height_over_the_clean_face's_outermost_heavy_atom_ang": 1.0, "binding_energy_eV": {"r²SCAN": 536.63, "HSE06": 536.59, "PBEsol": 536.73}, "shifts": [{"from": "the substrate's own line", "eV": {"r²SCAN": 1.15, "HSE06": 1.1, "PBEsol": 1.08}, "initial-state_part_in_r²SCAN_eV": 0.37, "final-state_part_in_r²SCAN_eV": 0.78}, {"from": "free Hacac's O bonded to C", "eV": {"r²SCAN": -0.58, "HSE06": -0.6, "PBEsol": -0.6}, "initial-state_part_in_r²SCAN_eV": 0.74, "final-state_part_in_r²SCAN_eV": -1.32}], "in_r²SCAN": {"bader_charge_without_and_with_the_hole_e": [-1.26, -0.74], "species'_gain_of_bader_electrons_with_the_hole": 0.25, "correction_for_the_hole's_images_already_included_eV": 2.49}}, {"line": "C 1s", "atom": "C2", "which_is": "C in Hacac, bonded to H and 2 C, and to Hf of the surface", "atoms_like_it_with_itself": 1, "bond_lengths_ang": {"H": [1.09], "C": [1.39, 1.53], "surface Hf": [2.72]}, "height_over_the_clean_face's_outermost_heavy_atom_ang": 1.1, "binding_energy_eV": {"r²SCAN": 289.36, "HSE06": 289.43, "PBEsol": 289.48}, "shifts": [{"from": "free Hacac's C bonded to H and 2 C", "eV": {"r²SCAN": -0.78, "HSE06": -0.73, "PBEsol": -0.76}, "initial-state_part_in_r²SCAN_eV": 0.79, "final-state_part_in_r²SCAN_eV": -1.57}], "in_r²SCAN": {"bader_charge_without_and_with_the_hole_e": [-0.15, -1.21], "species'_gain_of_bader_electrons_with_the_hole": 0.26, "correction_for_the_hole's_images_already_included_eV": 2.52}}, {"line": "O 1s", "atom": "O3", "which_is": "O in Hacac, bonded to H and C, and to Hf of the surface", "atoms_like_it_with_itself": 1, "bond_lengths_ang": {"H": [1.01], "C": [1.46], "surface Hf": [2.23]}, "hydrogen_bonds": ["donated to O, 1.61 Å from the H"], "height_over_the_clean_face's_outermost_heavy_atom_ang": 1.2, "binding_energy_eV": {"r²SCAN": 537.99, "HSE06": 538.02, "PBEsol": 538.04}, "shifts": [{"from": "the substrate's own line", "eV": {"r²SCAN": 2.51, "HSE06": 2.54, "PBEsol": 2.39}, "initial-state_part_in_r²SCAN_eV": 1.36, "final-state_part_in_r²SCAN_eV": 1.15}, {"from": "free Hacac's O bonded to H and C", "eV": {"r²SCAN": -0.7, "HSE06": -0.64, "PBEsol": -0.68}, "initial-state_part_in_r²SCAN_eV": 0.66, "final-state_part_in_r²SCAN_eV": -1.36}], "in_r²SCAN": {"bader_charge_without_and_with_the_hole_e": [-1.23, -0.77], "species'_gain_of_bader_electrons_with_the_hole": 0.26, "correction_for_the_hole's_images_already_included_eV": 2.5}}, {"line": "C 1s", "atom": "C4", "which_is": "C in Hacac, bonded to O and 2 C, and to O of the surface", "atoms_like_it_with_itself": 1, "bond_lengths_ang": {"O": [1.46], "C": [1.51, 1.53], "surface O": [1.4]}, "height_over_the_clean_face's_outermost_heavy_atom_ang": 1.1, "binding_energy_eV": {"r²SCAN": 293.43, "HSE06": 293.59, "PBEsol": 293.44}, "shifts": [{"from": "free Hacac's C bonded to O and 2 C (the one at 292.87 eV in r²SCAN, 1.31, 1.38 and 1.49 Å from its heavy neighbours)", "eV": {"r²SCAN": 0.57, "HSE06": 0.58, "PBEsol": 0.57}, "initial-state_part_in_r²SCAN_eV": 1.68, "final-state_part_in_r²SCAN_eV": -1.11}], "in_r²SCAN": {"bader_charge_without_and_with_the_hole_e": [1.01, -0.06], "species'_gain_of_bader_electrons_with_the_hole": 0.68, "correction_for_the_hole's_images_already_included_eV": 2.54}}, {"line": "C 1s", "atom": "C5", "which_is": "C in Hacac, bonded to O and 2 C", "atoms_like_it_with_itself": 1, "bond_lengths_ang": {"O": [1.31], "C": [1.39, 1.5]}, "height_over_the_clean_face's_outermost_heavy_atom_ang": 1.3, "binding_energy_eV": {"r²SCAN": 291.84, "HSE06": 292.03, "PBEsol": 291.81}, "shifts": [{"from": "free Hacac's C bonded to O and 2 C (the one at 292.87 eV in r²SCAN, 1.25, 1.43 and 1.50 Å from its heavy neighbours)", "eV": {"r²SCAN": -1.03, "HSE06": -1.05, "PBEsol": -1.03}, "initial-state_part_in_r²SCAN_eV": 0.59, "final-state_part_in_r²SCAN_eV": -1.62}], "in_r²SCAN": {"bader_charge_without_and_with_the_hole_e": [0.59, -0.5], "species'_gain_of_bader_electrons_with_the_hole": 0.28, "correction_for_the_hole's_images_already_included_eV": 2.5}}, {"line": "C 1s", "atom": "C6", "which_is": "C in Hacac, bonded to 3 H and C", "atoms_like_it_with_itself": 2, "bond_lengths_ang": {"H": [1.09, 1.09, 1.09], "C": [1.5]}, "height_over_the_clean_face's_outermost_heavy_atom_ang": 1.8, "binding_energy_eV": {"r²SCAN": 290.0, "HSE06": 290.04, "PBEsol": 289.96}, "shifts": [{"from": "free Hacac's C bonded to 3 H and C (the one at 290.88 eV in r²SCAN, 1.50 Å from its heavy neighbour)", "eV": {"HSE06": -0.9, "PBEsol": -0.92}, "initial-state_part_in_r²SCAN_eV": 0.37, "final-state_part_in_r²SCAN_eV": -1.25}], "in_r²SCAN": {"bader_charge_without_and_with_the_hole_e": [-0.03, -1.14], "species'_gain_of_bader_electrons_with_the_hole": 0.17, "correction_for_the_hole's_images_already_included_eV": 2.63}}, {"line": "Hf 4f7/2", "atom": "Hf7", "which_is": "surface Hf bonded to 6 O, and to C of the species", "atoms_like_it_with_itself": 1, "bond_lengths_ang": {"O": [2.08, 2.11, 2.11, 2.14, 2.15, 2.15], "species C": [2.72]}, "height_over_the_clean_face's_outermost_heavy_atom_ang": -1.4, "binding_energy_eV": {"r²SCAN": 21.58, "HSE06": 21.56, "PBEsol": 21.25}, "shifts": [{"from": "the substrate's own line", "eV": {"r²SCAN": 0.01, "HSE06": 0.02, "PBEsol": 0.01}, "initial-state_part_in_r²SCAN_eV": 0.03, "final-state_part_in_r²SCAN_eV": -0.02}], "in_r²SCAN": {"bader_charge_without_and_with_the_hole_e": [2.6, 2.69], "correction_for_the_hole's_images_already_included_eV": 2.25}}, {"line": "O 1s", "atom": "O8", "which_is": "surface O bonded to 2 Hf, and to C of the species", "atoms_like_it_with_itself": 1, "bond_lengths_ang": {"Hf": [2.12, 2.21], "species C": [1.4]}, "height_over_the_clean_face's_outermost_heavy_atom_ang": 0.0, "binding_energy_eV": {"r²SCAN": 536.52, "HSE06": 536.53, "PBEsol": 536.66}, "shifts": [{"from": "the substrate's own line", "eV": {"r²SCAN": 1.04, "HSE06": 1.05, "PBEsol": 1.01}, "initial-state_part_in_r²SCAN_eV": 0.35, "final-state_part_in_r²SCAN_eV": 0.69}], "in_r²SCAN": {"bader_charge_without_and_with_the_hole_e": [-1.27, -0.75], "correction_for_the_hole's_images_already_included_eV": 2.39}}, {"line": "Hf 4f7/2", "atom": "Hf9", "which_is": "surface Hf bonded to 6 O, and to O of the species", "atoms_like_it_with_itself": 2, "bond_lengths_ang": {"O": [2.05, 2.05, 2.12, 2.17, 2.21, 2.24], "species O": [2.23]}, "height_over_the_clean_face's_outermost_heavy_atom_ang": -1.0, "binding_energy_eV": {"r²SCAN": 21.63, "HSE06": 21.63, "PBEsol": 21.28}, "shifts": [{"from": "the substrate's own line", "eV": {"r²SCAN": 0.06, "HSE06": 0.09, "PBEsol": 0.04}, "initial-state_part_in_r²SCAN_eV": -0.05, "final-state_part_in_r²SCAN_eV": 0.11}], "in_r²SCAN": {"bader_charge_without_and_with_the_hole_e": [2.66, 2.79], "range_of_the_like_atoms'_initial-state_shifts_from_this_one_eV": [0.0, 0.21], "correction_for_the_hole's_images_already_included_eV": 2.27}}], "agreement_of_the_functionals": {"shifts_whose_sign_they_agree_on": 9, "shifts_whose_sign_they_disagree_on": 0, "other_shifts_within_0.1_eV_of_zero_in_one_or_more": 2, "their_mean_span": "0.05 eV, or 6% of the shifts' mean size"}, "clean_face's_top_atoms'_binding_energies_in_r²SCAN_eV": ["O bonded to 2 Hf, 0.0 Å deep: 534.35", "Hf bonded to 6 O, 1.4 Å deep: 21.67", "O bonded to 3 Hf, 0.5 Å deep: 535.17", "Hf bonded to 7 O, 1.4 Å deep: 21.33", "O bonded to 4 Hf, 2.2 Å deep: 535.37", "O bonded to 3 Hf, 1.0 Å deep: 535.04", "O bonded to 3 Hf, 2.5 Å deep: 535.28"], "structure": {"about": "In Å, with z along the outward normal. The atoms with lines are numbered, and the rest of the species and the slab's nearest atoms follow.", "cell_ang": [[11.87, 0.0, 0.0], [-4.945, 11.033, 0.0], [0.0, 0.0, 23.0]], "atoms": ["O1 0.00 0.00 0.00", "C2 1.77 -1.57 0.12", "O3 -0.49 -2.50 0.18", "C4 0.93 -2.85 0.14", "C5 1.25 -0.30 0.28", "C6 2.09 0.81 0.83", "Hf7 2.41 -0.79 -2.41", "O8 0.97 -3.66 -1.01", "Hf9 -0.88 -2.93 -1.98", "C 1.27 -3.68 1.35", "H 0.59 -4.54 1.38", "H 1.16 -3.10 2.27", "H 2.29 -4.04 1.27", "H 2.78 -1.71 0.50", "H 1.83 0.93 1.89", "H 3.15 0.59 0.78", "H 1.86 1.76 0.34", "H -0.56 -1.49 0.22", "O 0.14 -3.94 -3.44", "O 0.41 -1.38 -2.34", "O 2.86 -2.77 -2.98", "O 1.32 1.00 -2.22", "O -2.61 -2.91 -3.19", "Hf 1.94 -4.72 -2.57", "O 3.65 0.78 -3.15", "O 2.08 -0.83 -4.54", "O 4.37 -1.19 -1.62", "O -1.98 -1.11 -1.53", "Hf -0.70 0.44 -2.06", "O -1.96 -4.85 -1.55", "O 1.45 3.50 -1.03", "O 0.70 -6.29 -2.01", "O 3.71 -4.75 -1.47", "Hf 2.52 2.67 -2.48", "O 4.37 2.61 -1.48", "O -1.31 2.59 -1.55", "Hf 3.21 -2.65 -5.06", "Hf -3.83 -4.46 -2.46", "Hf 3.37 0.77 -5.29", "Hf 5.50 0.73 -1.94", "Hf 4.91 -3.20 -2.19", "O 4.50 -1.08 -5.23"]}, "run_times": ["the ground state of a slab in VASP, in PBEsol and then r²SCAN and then HSE06, with its answer to a field (123 atoms): 2,787 s on 16 vCPUs (Intel Xeon).", "a core hole of a slab in VASP, in PBEsol and then r²SCAN and then HSE06, 9 runs (123 atoms): 1,614 to 2,622 s each on 16 vCPUs (AMD EPYC, Intel Xeon)."]}